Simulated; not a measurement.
{"formula": "Bi6ZnO7(PO4)2", "space_group": "C2", "property": "point defect", "of": {"defect": "Pb on Bi's site", "site": ["Bi", "4c", 0.0709, 1.0072, 0.924]}, "method": {"name": "HSE06 supercell at one k-point, with the atoms held where r²SCAN left them after a search in PBEsol, and corrected for its size", "program": "VASP 6.6.1, with our DFT code for the band gap and the permittivities, and pydefect 0.10.1 for the correction", "known_error": "Only two deep acceptors' levels were checked, which were 0.06 and 0.13 eV deeper than measured."}, "notes": ["Spin–orbit coupling is left out, and could move a level in the 6p shell of Pb by half an eV or more, though hardly one in its 6s shell.", "Only the nearest neighbours are listed, so longer bonds may be left out.", "In such a compound of Bi, HSE06's gap may be too wide as well as too narrow, and the levels' depths err with it.", "The remaining notes are on the crystal's structure and ground state.", "With spin–orbit coupling a gap in r²SCAN is usually too narrow, so it needn't be nearer the real one than the gap without."], "caution": "Some of these results are doubtful; see the notes after them.", "structure": {"cell": {"a": 15.232, "b": 5.456, "c": 17.123, "beta": 104.6}, "sites": [["Bi", "4c", 0.0219, 0, 0.4039], ["Bi", "4c", 0.0278, 0.543, 0.7444], ["Bi", "4c", 0.0709, 1.0072, 0.924], ["Bi", "4c", 0.0958, 0.5032, 0.0881], ["Bi", "4c", 0.1429, 0.0201, 0.244], ["Bi", "4c", 0.2083, 0.4855, 0.3904], ["Zn", "4c", 0.1893, 0.9761, 0.77], ["P", "4c", 0.1389, 0.4371, 0.5754], ["P", "4c", 0.2163, 0.4667, 0.8979], ["O", "2a", 0, 0.26, 0], ["O", "2a", 0, 0.7502, 0], ["O", "4c", 0.0229, 0.7373, 0.1612], ["O", "4c", 0.0327, 0.2333, 0.1595], ["O", "4c", 0.0516, 0.3837, 0.6044], ["O", "4c", 0.0688, 0.911, 0.7099], ["O", "4c", 0.0924, 0.7201, 0.3375], ["O", "4c", 0.0944, 0.2102, 0.3365], ["O", "4c", 0.1409, 0.2719, 0.5026], ["O", "4c", 0.1438, 0.7087, 0.5553], ["O", "4c", 0.1754, 0.6945, 0.8462], ["O", "4c", 0.176, 0.4502, 0.9706], ["O", "4c", 0.1808, 0.2386, 0.8438], ["O", "4c", 0.1795, -0.0239, 0.0835], ["O", "4c", 0.2063, 0.4034, 0.2646], ["O", "4c", 0.2222, 0.3598, 0.6449]], "relaxed_in": "r²SCAN", "starting_structure": "a calculated one from the Materials Project"}, "values": {"host_band_gap_eV": 4.06, "stable_charges": null, "transition_levels": [{"charges": "+1/-1", "above_valence_band_eV": null, "below_conduction_band_eV": null}]}, "ground_state": {"method": "r²SCAN", "program": "our DFT code", "energy_above_hull_meV_per_atom": 0, "magnetic_order": "none"}, "notes_on_the_results": {"notes": ["Charges from +1 to −1 were calculated, in a supercell of 144 atoms whose images lie 11.2 Å apart. There, at one mean-value k-point, away from Γ, VASP relaxed eleven defect structures with PBEsol, and then, with r²SCAN, the best at each charge that the defect held. A relaxation stops, often at its first step in the second functional, once it is predicted to gain under 4 meV more in the first or 8 meV in the second, and that gain is counted. One that runs out of steps may have up to 50 meV left. The size correction (after Kumagai and Oba) uses a static permittivity of 20 to 38 by axis. Of three sites it is on the one that is lowest at a charge of −1, by 0.12 and 0.22 eV in PBEsol. Its other charges were started only there, and on another site its levels may differ. Of the six sites that Bi has, only three were calculated.", "VASP then ran HSE06 on four of the defect's structures and on the perfect cell, with the atoms held. Those are the states that were stable in r²SCAN or might become so, and the hybrid hasn't tested any other charge. The valence-band top is the perfect cell's highest level, moved by r²SCAN's step from its k-point to the true top, and the gap of 4.1 eV is HSE06's by our DFT code. These values leave out spin–orbit coupling, which narrows the ground state's gap by 0.39 eV.", "The study in r²SCAN has these doubts. At a charge of +1, but for the move of the valence-band top to HSE06's, holes are bound hardly more deeply than in the perfect crystal, if at all, and may lie on the host. So that charge isn't counted. Whether a charge more positive than −1 is stable isn't known, since that turns on an energy that this method can't give. The hybrid ran only on its structures, so a level beside a charge of +1 isn't settled here either.", "As the Fermi level rises through the gap, the defect's charge seems to go from +1 to −1. (+1/−1) isn't settled, and came out 1.03 eV above the valence-band top and 3.03 eV below the conduction-band bottom. It takes more than one electron at once (negative U), and there the charge 0 lies 0.31 eV higher.", "Counting from the valence-band top, the study from r²SCAN's energies, in the same gap, has (+1/−1) at 1.09 eV. Not all of that study's levels are settled.", "At a charge of −1, it has 8 O at 2.46 to 2.91 Å, where Bi had 8 O at 2.22 to 2.90 Å. At a charge of +1, it has 7 O at 2.20 to 2.50 Å, where Bi had 4 O at 2.22 to 2.35 Å.", "The remaining notes are on the crystal's structure and ground state.", "The ground state's band edges weren't searched for again with spin–orbit coupling, so its gap with that may be too wide.", "Without spin–orbit coupling, a wide gap in r²SCAN of an oxide of Bi is typically within about 10% of the measured edge of absorption."]}, "run_times": {"this_property": ["Our DFT code, r²SCAN single point, 2 runs (48 atoms): 20 s (25 k-points) and 49 s (80 k-points) on 16 vCPUs (AMD EPYC).", "Our DFT code, HSE06 single point with band energies (48 atoms, 12 k-points, bands at 5 k-points): 7.1 min on 32 vCPUs (AMD EPYC).", "Our DFT code, r²SCAN single point with band energies (48 atoms, 36 k-points, bands at 4 k-points): 28 s on 16 vCPUs (AMD EPYC).", "Our DFT code, r²SCAN DFPT Γ-point phonons, permittivity and Born charges with their ground state (48 atoms, 25 k-points, further k-points of its own for the field's response): 9.5 min on 16 vCPUs (AMD EPYC).", "pydefect, finite-size charge corrections, 19 runs: 2 to 11 s each on 4 vCPUs (AMD EPYC), summing to 88 s.", "Its runs, timed or not, include those on the perfect crystal, and the semilocal search for the defect's structures."]}}